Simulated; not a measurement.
{"formula": "SrAg3As2", "space_group": "C2/m", "property": "relaxed structure and formation energy", "method": {"name": "r²SCAN", "program": "dft", "known_error": "On compounds other than oxides and halides in our tests, it missed measured formation enthalpies by 0.06 eV per atom and volumes by 1.6% on average. Its competing phases and elements may have used any of our builds. Put on one zero, their energies agreed within 0.13 meV per atom in nine of ten, but about one magnetic run in fifty ended in another state."}, "notes": ["A learned potential took the relaxation's first steps, and DFT finished it. No distortion of lower symmetry was looked for, except any that an order of spins or orbitals brings, so the crystal may be unstable against one.", "The hull is built from a list of measured and predicted phases of these elements, in the same method. Most of those were relaxed by a learned potential and then loosely by DFT, which in a few left the potential's cell as it was.", "In our tests the cohesive energies of 22 transition metals missed by 0.4 eV per atom on average, and a compound carries its elements' errors in proportion.", "The states at the Fermi level are averaged over about 0.1 eV.", "A label such as Ag1 counts that element's sites, in the structure's order.", "The formation energy is relative to fcc Sr (ferromagnetic in r²SCAN, unlike the real metal; the moments lower that metal by about 8 meV per Sr atom), fcc Ag and black As (not its usual form).", "Our list of phases has no other structure of this formula, so none was compared."], "structure": {"cell": {"a": 16.483, "b": 4.393, "c": 7.915, "beta": 115.71}, "sites": [["Sr", "4i", 0.1444, 0, 0.0617], ["Ag", "4i", 0.0538, 0, 0.3945], ["Ag", "4i", 0.3112, 0, 0.559], ["Ag", "4i", 0.4001, 0, 0.3186], ["As", "4i", 0.2012, 0, 0.7215], ["As", "4i", 0.4829, 0, 0.8274]], "relaxed_in": "r²SCAN", "before_relaxation": {"source": "a calculated one from the Alexandria database", "space_group": "C2/m", "cell": {"a": 16.653, "b": 4.436, "c": 7.962, "beta": 115.96}, "sites": [["Sr", "4i", 0.1446, 0, 0.0625], ["Ag", "4i", 0.0533, 0, 0.3926], ["Ag", "4i", 0.3114, 0, 0.5603], ["Ag", "4i", 0.3985, 0, 0.3149], ["As", "4i", 0.2015, 0, 0.722], ["As", "4i", 0.4832, 0, 0.8268]]}}, "values": {"formation_energy_eV_per_atom": -0.446, "energy_above_hull_meV_per_atom": 29, "cohesive_energy_eV_per_atom": 3.14, "band_gap_eV": 0.0, "states_at_fermi_level_per_eV_per_atom": 0.22, "unenhanced_sommerfeld_coefficient_mJ_per_K2_per_mol_of_atoms": 0.53, "density_g_per_cm3": 7.22, "volume_Å3_per_atom": 21.51, "magnetic_order": "none", "dimensions_of_bonding": 3, "is_polar": false, "nearest_neighbours_Å": {"As–As": 2.54, "Ag–As": 2.64, "Sr–As": 3.21}, "neighbours": {"Sr": "7 As at 3.21 to 3.41 Å", "Ag1": "3 As (1 at 2.67 and 2 at 2.71 Å) and 7 Ag at 2.92 to 3.21 Å", "Ag2": "4 As (1 at 2.64, 1 at 2.70 and 2 at 3.07 Å) and 5 Ag (2 at 2.85, 1 at 2.86 and 2 at 3.03 Å) [AgAs₄ tetrahedron, uneven bonds, angles 91 to 121°]", "Ag3": "3 As (1 at 2.64 and 2 at 2.69 Å) and 6 Ag at 2.86 to 3.30 Å", "As1": "6 Ag (4 at 2.64 to 2.69 and 2 at 3.07 Å) and 3 Sr (1 at 3.21 and 2 at 3.23 Å)", "As2": "1 As at 2.54 Å, 4 Ag (1 at 2.64, 1 at 2.70 and 2 at 2.71 Å) and 4 Sr (2 at 3.33 and 2 at 3.41 Å)"}, "shortest_distances_of_other_pairs_Å": {"Sr–Ag": 3.53}, "lowest_mixture_of_other_formulas": [{"formula": "Ag", "share_of_atoms": 0.417}, {"formula": "SrAs3", "space_group": "C2/m", "share_of_atoms": 0.333, "formation_energy_eV_per_atom": -0.731, "structure_is_from": "the Materials Project"}, {"formula": "SrAgAs", "space_group": "P6_3/mmc", "share_of_atoms": 0.25, "formation_energy_eV_per_atom": -0.923, "structure_is_from": "the Materials Project"}], "energy_above_that_mixture_meV_per_atom": 29}, "notes_on_the_results": {"notes": ["Through its 7 As, Sr shares faces with 3 Sr, edges with 4 Sr and 8 Ag, and corners with 18 Ag. Through its 3 As, Ag1 shares edges with 2 Sr and 2 Ag, and corners with 7 Sr and 7 Ag (Ag–As–Ag 68 to 108°). Through its 4 As, Ag2 shares edges with 3 Sr and 5 Ag, and corners with 7 Sr and 8 Ag (Ag–As–Ag 91 to 131°). Through its 3 As, Ag3 shares edges with 3 Sr and 1 Ag, and corners with 4 Sr and 11 Ag (Ag–As–Ag 68 to 131°).", "The relaxed crystal is itself among the listed phases, one from Alexandria.", "No lower state came from starting with parallel spins.", "Its electrons could fill whole bands, but these overlap the next by at least 0.91 eV."]}, "run_times": {"relaxation_and_ground_state": ["The learned potential PET-MAD, first guess at the structure, which DFT may not use (12 atoms): 13 s on 4 vCPUs (AMD EPYC).", "r²SCAN single point, 2 runs (12 atoms): 17 s (135 k-points, light settings) and 19 s (45 k-points, spin-polarised) on 4 vCPUs (AMD EPYC).", "r²SCAN single point, 3 runs (12 atoms): from 10 s (135 k-points, spin-polarised, light settings) to 17 s (384 k-points) on 16 vCPUs (AMD EPYC), summing to 37 s.", "r²SCAN relaxation (12 atoms, 160 k-points, 4 steps): 10 s on 16 vCPUs (AMD EPYC).", "r²SCAN single point with band energies (12 atoms, 200 k-points, bands at 282 k-points): 21 s on 16 vCPUs (AMD EPYC).", "Together these used 21 vCPU-minutes."]}}